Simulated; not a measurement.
{"formula": "CsK5O2I2", "space_group": "Cmmm", "property": "Bader charges", "method": {"name": "r²SCAN+rVV10, with Bader's analysis of the density", "program": "our DFT code", "known_error": "In our tests on over 100 crystals, our DFT code's and VASP's mean charges of an element differed by 0.01 e in the median, and by about 0.3 e at most, in perchlorates, where our DFT code's match a calculation with all the electrons."}, "notes": ["A Bader charge is not an oxidation state: in a salt it's usually smaller, and in an alloy it also counts how the atoms share the space.", "Our own script averages the atoms' charges, and gives any maximum of the density on a bond between two like atoms of a non-metal or metalloid to those atoms.", "The values leave out spin–orbit coupling.", "The remaining notes are on the crystal's structure and ground state.", "The gap in r²SCAN+rVV10 is typically 20 to 30% too narrow, by our tests."], "structure": {"cell": {"a": 10.596, "b": 10.985, "c": 5.285}, "sites": [["Cs", "2a", 0, 0, 0], ["K", "2b", 0.5, 0, 0], ["K", "4e", 0.25, 0.25, 0], ["K", "4j", 0, 0.2586, 0.5], ["O", "4i", 0, 0.2607, 0], ["I", "4h", 0.2604, 0, 0.5]], "relaxed_in": "r²SCAN+rVV10", "starting_structure": "a calculated one, made by putting other elements into a structure from the Materials Project or the Crystallography Open Database and relaxing it with the learned potential PET-OMat"}, "values": {"mean_charges_e": {"Cs": 0.73, "K": 0.79, "O": -1.52, "I": -0.82}, "mean_basin_volumes_Å3": {"Cs": 36.4, "K": 22.4, "O": 21.9, "I": 57.7}}, "ground_state": {"method": "r²SCAN+rVV10", "program": "our DFT code", "energy_above_hull_meV_per_atom": 25, "magnetic_order": "none"}, "run_times": {"this_property": ["Our DFT code, r²SCAN+rVV10 single point with Bader charges (10 atoms, 128 k-points): 42 s on 4 vCPUs (Intel Xeon)."]}}